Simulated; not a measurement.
{"formula": "C32H40N2S2", "space_group": "P-1", "property": "relaxed structure and formation energy", "method": {"name": "r²SCAN+rVV10", "program": "dft", "known_error": "On molecular and organic crystals with hydrogen in our tests, none with a Hubbard U, it put 14 formation energies 0.1 eV per atom below their measured enthalpies, and made volumes 5% too small, on average. Its competing phases and elements may have used any of our builds. Put on one zero, their energies agreed within 0.13 meV per atom in nine of ten, but about one magnetic run in fifty ended in another state."}, "notes": ["The hull is built from a list of measured and predicted phases of these elements, in the same method. Most of those were relaxed by a learned potential and then loosely by DFT, which in a few left the potential's cell as it was.", "The formation energy leaves out zero-point energy, which matters with so much hydrogen.", "The cohesive energy is relative to free atoms, and not to free molecules.", "An organic compound can lie far above the hull and still keep, since its bonds change only over high barriers.", "The groups are judged by their atoms' distances, and leave out bonds to metals.", "A label such as C1 counts that element's sites, in the structure's order.", "The formation energy is relative to graphite, H₂ molecules, N₂ molecules and orthorhombic S₈.", "Our list of phases has no other structure of this formula, so none was compared."], "caution": "Some of these results are doubtful; see the notes after them.", "structure": {"cell": {"a": 5.787, "b": 10.785, "c": 11.81, "alpha": 65.13, "beta": 85.1, "gamma": 82.45}, "sites": [["C", "2i", -0.0008, 0.2437, 0.0518], ["C", "2i", 0.0376, 0.6574, 0.0688], ["C", "2i", 0.0985, 0.5491, 0.7417], ["C", "2i", 0.1062, 0.4541, 0.3291], ["C", "2i", 0.114, 0.3423, 0.4617], ["C", "2i", 0.1214, 0.4388, 0.8723], ["C", "2i", 0.1365, 0.0326, 0.3181], ["C", "2i", 0.1973, 0.2426, 0.1123], ["C", "2i", 0.2387, 0.963, 0.4352], ["C", "2i", 0.249, 0.1439, 0.2385], ["C", "2i", 0.3115, 0.4301, 0.9417], ["C", "2i", 0.3175, 0.3469, 0.5328], ["C", "2i", 0.3262, 0.2394, 0.667], ["C", "2i", 0.4295, 0.021, 0.4468], ["C", "2i", 0.4591, 0.8659, 0.1314], ["C", "2i", 0.4668, 0.7555, 0.2642], ["H", "2i", -0.0149, 0.0019, 0.2927], ["H", "2i", 0.0505, 0.6478, 0.4876], ["H", "2i", 0.0879, 0.6497, 0.7455], ["H", "2i", 0.0977, 0.5546, 0.3325], ["H", "2i", 0.1263, 0.8298, 0.9015], ["H", "2i", 0.1271, 0.2413, 0.4588], ["H", "2i", 0.1917, 0.6555, 0.1157], ["H", "2i", 0.1746, 0.8735, 0.51], ["H", "2i", 0.164, 0.2521, 0.7184], ["H", "2i", 0.2613, 0.5422, 0.6885], ["H", "2i", 0.27, 0.4423, 0.2788], ["H", "2i", 0.3104, 0.4497, 0.5316], ["H", "2i", 0.3356, 0.1367, 0.6678], ["H", "2i", 0.3043, 0.8679, 0.0836], ["H", "2i", 0.3056, 0.7675, 0.3162], ["H", "2i", 0.3877, 0.1497, 0.9238], ["H", "2i", 0.437, 0.5056, 0.9018], ["H", "2i", 0.4813, 0.333, 0.483], ["H", "2i", 0.4574, 0.9674, 0.1312], ["H", "2i", 0.4753, 0.6535, 0.2638], ["N", "2i", 0.3504, 0.3363, 0.057], ["S", "2i", 0.4863, 0.1612, 0.3089]], "relaxed_in": "r²SCAN+rVV10", "before_relaxation": {"source": "a measured one from the Crystallography Open Database", "space_group": "P-1", "cell": {"a": 5.911, "b": 11.088, "c": 11.978, "alpha": 64.75, "beta": 85.93, "gamma": 83.36}, "sites": [["C", "2i", 0.0049, 0.2462, 0.053], ["C", "2i", 0.0318, 0.6566, 0.0663], ["C", "2i", 0.0997, 0.5466, 0.7456], ["C", "2i", 0.1042, 0.4538, 0.3262], ["C", "2i", 0.1126, 0.3439, 0.4569], ["C", "2i", 0.1237, 0.4373, 0.8751], ["C", "2i", 0.1391, 0.0379, 0.3182], ["C", "2i", 0.1994, 0.2439, 0.1135], ["C", "2i", 0.2384, 0.9681, 0.4343], ["C", "2i", 0.2507, 0.1457, 0.2395], ["C", "2i", 0.311, 0.4279, 0.9445], ["C", "2i", 0.3127, 0.346, 0.5291], ["C", "2i", 0.3234, 0.2396, 0.6614], ["C", "2i", 0.4288, 0.0225, 0.4461], ["C", "2i", 0.4657, 0.8648, 0.1371], ["C", "2i", 0.4753, 0.7569, 0.2683], ["H", "2i", 0.0096, 0.0133, 0.2965], ["H", "2i", 0.0279, 0.6468, 0.4993], ["H", "2i", 0.0898, 0.6323, 0.7501], ["H", "2i", 0.098, 0.5399, 0.3298], ["H", "2i", 0.0991, 0.8169, 0.9079], ["H", "2i", 0.122, 0.2577, 0.4533], ["H", "2i", 0.1614, 0.6544, 0.1071], ["H", "2i", 0.1816, 0.893, 0.4969], ["H", "2i", 0.1839, 0.2509, 0.7051], ["H", "2i", 0.2376, 0.5402, 0.6986], ["H", "2i", 0.2435, 0.4434, 0.2819], ["H", "2i", 0.3052, 0.4333, 0.5302], ["H", "2i", 0.3309, 0.1521, 0.6606], ["H", "2i", 0.3313, 0.8604, 0.099], ["H", "2i", 0.3356, 0.7673, 0.3123], ["H", "2i", 0.4018, 0.1488, 0.9089], ["H", "2i", 0.4154, 0.4912, 0.908], ["H", "2i", 0.4528, 0.3347, 0.4858], ["H", "2i", 0.4616, 0.9511, 0.1381], ["H", "2i", 0.4837, 0.67, 0.2663], ["N", "2i", 0.3516, 0.3355, 0.0587], ["S", "2i", 0.4867, 0.1599, 0.3104]]}}, "values": {"formation_energy_eV_per_atom": -0.076, "energy_above_hull_meV_per_atom": 115, "cohesive_energy_eV_per_atom": 4.76, "band_gap_eV": 1.88, "gap_is_direct": true, "least_direct_gap_eV": 1.88, "density_g_per_cm3": 1.3, "volume_Å3_per_atom": 8.72, "magnetic_order": "none", "covalent_groups_of_non_metals_per_formula_unit": {"C32H40N2S2": 1}, "dimensions_of_bonding": 0, "is_polar": false, "nearest_neighbours_Å": {"C–H": 1.08, "C–N": 1.33, "C–C": 1.38, "C–S": 1.73}, "neighbours": {"C1, C2, C7 and C9": "1 H at 1.08 Å and 2 C at 1.38 to 1.40 Å (C–C–C 113 to 120°)", "C3, C4, C5, C12, C13 and C16": "2 H at 1.10 Å (105 to 106° apart) and 2 C at 1.50 to 1.52 Å (C–C–C 112 to 116°)", "C6": "3 C (1 at 1.39, 1 at 1.40 and 1 at 1.50 Å)", "C8": "1 N at 1.35 Å and 2 C at 1.40 and 1.45 Å", "C10 and C14": "2 C at 1.38 to 1.45 Å (128 to 130° apart) and 1 S at 1.73 to 1.74 Å", "C11": "1 H at 1.09 Å, 1 N at 1.33 Å and 1 C at 1.40 Å (N–C–C 125°)", "C15": "3 H at 1.09 Å and 1 C at 1.52 Å", "H1, H2, H3, H4, H5, H6, H7, H8, H9, H10, H11, H12, H13, H14, H15, H16, H17, H18, H19 and H20": "1 C at 1.08 to 1.10 Å", "N": "2 C at 1.33 and 1.35 Å (118° apart)", "S": "2 C at 1.73 and 1.74 Å (92° apart)"}, "lowest_mixture_of_other_formulas": [{"formula": "CH4", "space_group": "I-43m", "share_of_atoms": 0.526, "formation_energy_eV_per_atom": -0.258, "structure_is_from": "the Materials Project"}, {"formula": "C", "share_of_atoms": 0.316}, {"formula": "(NH4)2S", "space_group": "Fm-3m", "share_of_atoms": 0.109, "formation_energy_eV_per_atom": -0.377, "structure_is_from": "OQMD"}, {"formula": "(NH4)2S5", "space_group": "P2_1/c", "share_of_atoms": 0.049, "formation_energy_eV_per_atom": -0.3, "structure_is_from": "the Materials Project"}], "energy_above_that_mixture_meV_per_atom": 115}, "measured": ["Measured at 100 K: a = 5.911 Å, b = 11.088 Å, c = 11.978 Å, α = 64.75°, β = 85.93° and γ = 83.36° (Journal of Materials Chemistry C, 2014; COD 7233587). The relaxed volume is 6.0% smaller. In the measured cell, the relaxed fractional coordinates put every atom but H within 0.08 Å of its measured place, and every H within 0.24 Å. A measured place of H is often rough, above all where it was found with X-rays, which hardly see H and put it too near the atom that it is bonded to.", "Measured: volume 9.28 Å³/atom (100 K, diffraction)."], "notes_on_the_results": {"notes": ["DFT reaches this structure both by itself and after a learned potential has taken the relaxation's first steps. No distortion of lower symmetry was looked for, except any that an order of spins or orbitals brings, so the crystal may be unstable against one.", "Its volume ends 6% smaller than in the measured structure from which it began. The calculation leaves out thermal and zero-point expansion.", "The strongest bonds, judged by their lengths, form separate C₃₂H₄₀N₂S₂ groups, and the shortest contact between those is H–H at 2.19 Å. Between atoms other than H it is C–C at 3.22 Å.", "No moments survive from a start with parallel spins.", "The band gap is direct, at the zone-boundary point k = (0.5, 0.5, 0). Here k is in the reciprocal axes of the conventional cell.", "In our tests on crystals of molecules, so narrow a gap in r²SCAN+rVV10 was typically 25 to 40% narrower than HSE06's, which may itself be too narrow."]}, "run_times": {"relaxation_and_ground_state": ["The learned potential PET-MAD, first guess at the structure, which DFT may not use (76 atoms): 41 s on 4 vCPUs (Intel Xeon).", "r²SCAN+rVV10 single point, 2 runs (76 atoms, 16 k-points, spin-polarised): 11 to 27 s each on 16 vCPUs.", "r²SCAN+rVV10 relaxation, 4 runs (76 atoms): from 14 s (16 k-points, 2 steps) to 1.9 min (16 k-points, 13 steps) on 16 vCPUs, summing to 3.0 min.", "r²SCAN+rVV10 single point with band energies, 3 runs (76 atoms, 16 k-points): from 12 s (bands at 30 k-points) to 48 s (bands at 32 k-points) on 16 vCPUs, summing to 98 s.", "Together these used 88 vCPU-minutes."]}}